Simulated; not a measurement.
{"formula": "NbO2", "space_group": "P4_2/mnm", "property": "Bader charges", "method": {"name": "r²SCAN, with Bader's analysis of the density", "program": "our DFT code", "known_error": "In our tests on over 100 crystals, our DFT code's and VASP's mean charges of an element differed by 0.01 e in the median, and by about 0.3 e at most, in perchlorates, where our DFT code's match a calculation with all the electrons."}, "notes": ["A Bader charge is not an oxidation state: in a salt it's usually smaller, and in an alloy it also counts how the atoms share the space.", "Our own script averages the atoms' charges, and gives any maximum of the density on a bond between two like atoms of a non-metal or metalloid to those atoms.", "Electrons between the atoms, as in an electride, count as an atom's unless the density has a maximum there.", "The remaining notes are on the crystal's structure and ground state.", "A real form can lie above another if it is made at high pressure or temperature. DFT can also misrank two forms, as r²SCAN puts rutile above anatase, and hcp Co above bcc."], "structure": {"cell": {"a": 4.94, "c": 2.895}, "sites": [["Nb", "2a", 0, 0, 0], ["O", "4f", 0.2873, 0.2873, 0]], "relaxed_in": "r²SCAN", "starting_structure": "a calculated one from the Materials Project"}, "values": {"mean_charges_e": {"Nb": 2.5, "O": -1.25}, "mean_basin_volumes_Å3": {"Nb": 10.1, "O": 12.6}}, "ground_state": {"method": "r²SCAN", "program": "our DFT code", "energy_above_hull_meV_per_atom": 51, "magnetic_order": "none"}, "notes_on_the_results": {"notes": ["The remaining notes are on the crystal's structure and ground state.", "The crystal lies 51 meV per atom above another structure of this formula, one from the Materials Project in space group I4_1/a."]}, "run_times": {"this_property": ["Our DFT code, r²SCAN single point with Bader charges (6 atoms, 1,176 k-points, spin-polarised): 30 s on 4 vCPUs (AMD EPYC)."]}}